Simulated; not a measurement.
{"formula": "KNaSe3", "space_group": "Cmc2_1", "property": "electric field gradients and quadrupole couplings", "method": {"name": "r²SCAN+rVV10", "program": "dft", "known_error": "In our tests on 74 crystals, 83 quadrupole couplings of various elements lay typically 10% from the measured ones, and within 25% four times in five, though small ones can be far off."}, "notes": ["The gradients are for atoms at rest. Vzz is the tensor's principal value of largest size. A coupling is the size of eQVzz/h, for the isotope's tabulated quadrupole moment Q (Stone, IAEA, INDC(NDS)-0833, 2021). A site's number counts its element's sites in the structure's order."], "caution": "Some of these results are doubtful; see the notes after them.", "structure": {"cell": {"a": 7.593, "b": 9.609, "c": 7.421}, "sites": [["K", "4a", 0, 0.0769, 0], ["Na", "4a", 0, 0.3975, 0.2177], ["Se", "4a", 0, 0.2962, 0.6442], ["Se", "8b", 0.2422, 0.3368, 0.8442]], "relaxed_in": "r²SCAN+rVV10", "starting_structure": "a calculated one, made by putting other elements into a structure from the Materials Project or the Crystallography Open Database and relaxing it with the learned potential PET-OMat"}, "values": {"sites": {"K": {"Vzz_1e21_V_per_m2": 0.77, "asymmetry": 0.93, "isotope": "39K", "quadrupole_coupling_size_MHz": 1.12, "highest_NQR_line_MHz": 0.638}, "Na": {"Vzz_1e21_V_per_m2": -0.41, "asymmetry": 1.0, "isotope": "23Na", "quadrupole_coupling_size_MHz": 1.04, "highest_NQR_line_MHz": 0.598}, "Se1": {"Vzz_1e21_V_per_m2": -59.8, "asymmetry": 0.3}, "Se2": {"Vzz_1e21_V_per_m2": 57.6, "asymmetry": 0.05}}}, "ground_state": {"method": "r²SCAN+rVV10", "program": "dft", "energy_above_hull_meV_per_atom": 21, "magnetic_order": "none"}, "notes_on_the_results": {"notes": ["Where the asymmetry is near 1, Vzz's sign and axis say little.", "The remaining notes are on the crystal's structure and ground state.", "The crystal's relaxation moved far from the starting structure.", "At its size, the gap in r²SCAN+rVV10 is typically 20 to 40% too narrow, by our tests, and can be under half the real one."]}, "run_times": {"this_property": ["r²SCAN+rVV10 single point with electric field gradients (10 atoms, 144 k-points): 33 s on 4 vCPUs (Intel Xeon)."]}}